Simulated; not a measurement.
{"formula": "TeSe4", "space_group": "Cc", "property": "infrared spectrum", "method": {"name": "r²SCAN+rVV10, from the harmonic vibrations at Γ and the Born charges, with the response to a field in r²SCAN", "program": "dft", "known_error": "In our tests of r²SCAN on 200 measured infrared and Raman lines of 41 crystals, half of the frequencies were within 1.6% and nine in ten within 7%, soft ones worst, but no intensity was compared with a measurement."}, "notes": ["By symmetry, the optical modes are 13A′ + 14A″, seen in both Raman and infrared spectra.", "Only a few kinds of bond are examined in naming a mode's motion, so it may also stretch others.", "The lines are at their harmonic, transverse frequencies. Stability away from Γ wasn't calculated. Intensities are areas, averaged over directions and for a mole of the formula as it's written. A relative one has the largest as 100. Brackets give the direction of the field that is absorbed. Only the main shares of the kinetic energy are given.", "The values leave out spin–orbit coupling.", "The remaining notes are on the crystal's structure and ground state.", "Without spin–orbit coupling, a narrow gap in r²SCAN+rVV10 of a compound of Sb, Te, Hg or Tl can be too wide as well as too narrow."], "caution": "Some of these results are doubtful; see the notes after them.", "structure": {"cell": {"a": 14.878, "b": 4.822, "c": 10.174, "beta": 118.16}, "sites": [["Te", "4a", 0, 0.2116, 0], ["Se", "4a", 0.0762, 0.4433, 0.7494], ["Se", "4a", 0.1505, 0.1501, 0.6499], ["Se", "4a", 0.3561, 0.4734, 0.5494], ["Se", "4a", 0.3942, 0.305, 0.7836]], "relaxed_in": "r²SCAN+rVV10", "starting_structure": "a calculated one from the Alexandria database"}, "values": {"infrared_active_lines": 27, "strongest_line_cm-1": 123, "its_intensity_km_per_mol": 366, "total_intensity_km_per_mol": 817, "highest_polar_longitudinal_frequency_cm-1": 281, "lines": [{"frequency_cm-1": 33, "symmetry": "A′ (⊥ b)", "relative_intensity": 1, "raman_active": true, "kinetic_energy": "Se 70%, Te 30%"}, {"frequency_cm-1": 36, "symmetry": "A″ (∥ b)", "relative_intensity": 1, "raman_active": true, "kinetic_energy": "Se 84%, Te 16%", "motion": "shifts Se₂ groups"}, {"frequency_cm-1": 43, "symmetry": "A″ (∥ b)", "relative_intensity": 0, "raman_active": true, "kinetic_energy": "Se 85%, Te 15%", "motion": "shifts Se₂ groups"}, {"frequency_cm-1": 50, "symmetry": "A′ (⊥ b)", "relative_intensity": 0, "raman_active": true, "kinetic_energy": "Se 95%", "motion": "shifts Se₂ groups"}, {"frequency_cm-1": 55, "symmetry": "A″ (∥ b)", "relative_intensity": 0, "raman_active": true, "kinetic_energy": "Se 76%, Te 24%", "motion": "shifts Se₂ groups"}, {"frequency_cm-1": 60, "symmetry": "A′ (⊥ b)", "relative_intensity": 1, "raman_active": true, "kinetic_energy": "Se 96%", "motion": "shifts Se₂ groups"}, {"frequency_cm-1": 69, "symmetry": "A′ (⊥ b)", "relative_intensity": 1, "raman_active": true, "kinetic_energy": "Se 83%, Te 17%"}, {"frequency_cm-1": 71, "symmetry": "A″ (∥ b)", "relative_intensity": 0, "raman_active": true, "kinetic_energy": "Se 76%, Te 24%"}, {"frequency_cm-1": 81, "symmetry": "A″ (∥ b)", "relative_intensity": 0, "raman_active": true, "kinetic_energy": "Se 98%", "motion": "shifts Se₂ groups"}, {"frequency_cm-1": 88, "symmetry": "A′ (⊥ b)", "relative_intensity": 3, "raman_active": true, "kinetic_energy": "Se 91%"}, {"frequency_cm-1": 88, "symmetry": "A″ (∥ b)", "relative_intensity": 0, "raman_active": true, "kinetic_energy": "Se 87%", "motion": "turns Se₂ groups"}, {"frequency_cm-1": 96, "symmetry": "A′ (⊥ b)", "relative_intensity": 3, "raman_active": true, "kinetic_energy": "Se 92%", "motion": "turns Se₂ groups"}, {"frequency_cm-1": 108, "symmetry": "A″ (∥ b)", "relative_intensity": 4, "raman_active": true, "kinetic_energy": "Se 90%", "motion": "shifts Se₂ groups"}, {"frequency_cm-1": 115, "symmetry": "A′ (⊥ b)", "relative_intensity": 1, "raman_active": true, "kinetic_energy": "Se 71%, Te 29%"}, {"frequency_cm-1": 120, "symmetry": "A″ (∥ b)", "relative_intensity": 6, "raman_active": true, "kinetic_energy": "Se 70%, Te 30%"}, {"frequency_cm-1": 123, "symmetry": "A′ (⊥ b)", "relative_intensity": 100, "raman_active": true, "kinetic_energy": "Te 58%, Se 42%", "motion": "stretches Te–Se"}, {"frequency_cm-1": 143, "symmetry": "A″ (∥ b)", "relative_intensity": 22, "raman_active": true, "kinetic_energy": "Se 73%, Te 27%", "motion": "stretches Te–Se"}, {"frequency_cm-1": 148, "symmetry": "A′ (⊥ b)", "relative_intensity": 1, "raman_active": true, "kinetic_energy": "Se 95%", "motion": "turns Se₂ groups"}, {"frequency_cm-1": 155, "symmetry": "A″ (∥ b)", "relative_intensity": 31, "raman_active": true, "kinetic_energy": "Se 63%, Te 37%", "motion": "stretches Te–Se"}, {"frequency_cm-1": 161, "symmetry": "A″ (∥ b)", "relative_intensity": 0, "raman_active": true, "kinetic_energy": "Se 66%, Te 34%", "motion": "stretches Te–Se"}, {"frequency_cm-1": 162, "symmetry": "A′ (⊥ b)", "relative_intensity": 6, "raman_active": true, "kinetic_energy": "Se 63%, Te 37%", "motion": "stretches Te–Se"}, {"frequency_cm-1": 200, "symmetry": "A″ (∥ b)", "relative_intensity": 17, "raman_active": true, "kinetic_energy": "Se 61%, Te 39%", "motion": "stretches Te–Se"}, {"frequency_cm-1": 208, "symmetry": "A′ (⊥ b)", "relative_intensity": 2, "raman_active": true, "kinetic_energy": "Se 62%, Te 38%", "motion": "stretches Te–Se"}, {"frequency_cm-1": 262, "symmetry": "A′ (⊥ b)", "relative_intensity": 17, "raman_active": true, "kinetic_energy": "Se 98%", "motion": "stretches Se–Se"}, {"frequency_cm-1": 271, "symmetry": "A″ (∥ b)", "relative_intensity": 0, "raman_active": true, "kinetic_energy": "Se 99%", "motion": "stretches Se–Se"}, {"frequency_cm-1": 277, "symmetry": "A″ (∥ b)", "relative_intensity": 0, "raman_active": true, "kinetic_energy": "Se 99%", "motion": "stretches Se–Se"}, {"frequency_cm-1": 280, "symmetry": "A′ (⊥ b)", "relative_intensity": 2, "raman_active": true, "kinetic_energy": "Se 99%", "motion": "stretches Se–Se"}]}, "ground_state": {"method": "r²SCAN+rVV10", "program": "dft", "energy_above_hull_meV_per_atom": 117, "magnetic_order": "none"}, "notes_on_the_results": {"notes": ["The Born charges, as means over directions and each element's atoms, are 2.96 for Te and −0.74 for Se. A line's dipole needn't follow from the mean Born charges, since their principal values run from −0.24 to 6.77 for Te and from −3.88 to 1.46 for Se.", "The stiffness against its softest strain is too small, or too uncertain, to tell whether the structure is mechanically stable."]}, "run_times": {"this_property": ["r²SCAN+rVV10 finite-difference Γ-point phonons with their ground state (10 atoms, 81 k-points): 10 s on one H100 GPU.", "r²SCAN DFPT permittivity and Born charges with their ground state (10 atoms, 81 k-points, 375-point k-mesh for the density and further k-points of its own for the field's response): 10 s on one H100 GPU.", "Together these used 20 s of an H100."]}}